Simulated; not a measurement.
{"formula": "K2TiBr4Cl2", "space_group": "C2/m", "property": "band gap", "method": {"name": "HSE06, without phonons or spin–orbit coupling, but for the values that name the coupling", "program": "dft", "known_error": "We have no test on such crystals, and in our tests on other compounds of early transition metals HSE06 was usually wider than the measured gap, mostly an edge of absorption, by 0.4 to 1.0 eV."}, "notes": ["Coordinates of k are in the reciprocal axes of the conventional cell."], "structure": {"cell": {"a": 12.115, "b": 7.251, "c": 7.378, "beta": 127.87}, "sites": [["K", "4i", 0.2482, 0, 0.7705], ["Ti", "2a", 0, 0, 0], ["Br", "8j", 0.0286, 0.2448, 0.2688], ["Cl", "4i", 0.2399, 0, 0.1926]], "relaxed_in": "r²SCAN+rVV10", "starting_structure": "a calculated one from the Alexandria database"}, "values": {"band_gap_eV": 2.64, "gap_type": "indirect, but nearly direct", "valence_top_at": "Γ", "conduction_bottom_at": "zone-boundary point k = (1, 0, 0)", "least_direct_gap_eV": 2.67, "least_direct_gap_at": "Γ", "band_gap_with_spin_orbit_eV": 2.6}, "ground_state": {"method": "r²SCAN+rVV10", "program": "dft", "energy_above_hull_meV_per_atom": 1, "band_gap_eV": 1.73, "magnetic_order": "none"}, "notes_on_the_results": {"notes": ["The gap with spin–orbit coupling is HSE06's, less the 0.04 eV that the coupling takes from the gap in r²SCAN on this structure."]}, "run_times": {"this_property": ["HSE06 single point with band energies (9 atoms, 45 k-points, bands at 5 k-points): 15 s on 16 vCPUs (Intel Xeon).", "r²SCAN single point, 2 runs (9 atoms): 6 s (45 k-points) and 9 s (144 k-points) on 4 vCPUs (AMD EPYC).", "r²SCAN single point with band energies, 2 runs (9 atoms, 45 k-points): 6 s (bands at 20 k-points) and 10 s (bands at 77 k-points) on 4 vCPUs (AMD EPYC).", "r²SCAN+SOC single point with band energies (9 atoms, 45 k-points, with a search for the band edges over many further k-points): 24 s on 16 vCPUs (Intel Xeon).", "Together these used 12 vCPU-minutes.", "Of these, the runs added for a study of the band edges with spin–orbit coupling (methods run: r²SCAN, r²SCAN+SOC) used 8.5 vCPU-minutes.", "A calculation may also rest on runs that weren't added for it."]}}